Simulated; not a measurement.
{"formula": "SrTiO3", "space_group": "Imma", "property": "point defect", "of": {"defect": "interstitial O"}, "method": {"name": "r²SCAN supercell at one k-point, searched from several starting structures in PBEsol, corrected for its size, and set against HSE06's band edges", "program": "VASP 6.6.1, with our DFT code for the band edges and the permittivity, and pydefect 0.10.1 for the correction"}, "notes": ["Charges from 0 to −2 were calculated, in a supercell of 60 atoms whose images lie 9.6 Å apart. There, at one mean-value k-point, away from Γ, VASP relaxed nine defect structures with PBEsol, and then, with r²SCAN, the best at each charge that the defect held. A relaxation stops, often at its first step in the second functional, once it is predicted to gain under 4 meV more in the first or 8 meV in the second, and that gain is counted. One that runs out of steps may have up to 50 meV left. The size correction (after Kumagai and Oba) uses a static permittivity taken as over 200. In our DFT code's perturbation theory with r²SCAN a polar vibration is imaginary, at 91i cm⁻¹, so the crystal has no static permittivity of its own, and that vibration is taken as real and very soft.", "O₂ is taken as no richer than at 1000 K and 1 bar, and all else is at 0 K.", "Each charge's spin was chosen at a k-point that splits degenerate levels, and in PBEsol unless another came close there, so a higher one may be the true one. Only its likeliest places were calculated, so a lower one may have been missed. Only the nearest neighbours are listed, so longer bonds may be left out. In such a compound of Ti, HSE06's gap may be too wide as well as too narrow, and the levels' depths err with it. The edges' error also passes into the formation energies of charged states, and of those with a shallow or localised carrier.", "The remaining notes are on the crystal's structure and ground state.", "The gap in r²SCAN is typically 20 to 30% too narrow, by our tests."], "caution": "Some of these results are doubtful; see the notes after them.", "values": {"host_band_gap_eV": 3.38, "stable_charges": [0, -2], "further_charges_may_be_stable": true, "transition_levels": [{"charges": "0/-2", "above_valence_band_eV": 2.12, "below_conduction_band_eV": 1.26}], "formation_energy_with_fermi_level_at_valence_band_top_eV": {"0": 2.83, "-1": 5.27, "-2": 7.07}, "formation_energy_with_fermi_level_in_mid_gap_eV": 2.83, "growth_for_these_energies": {"favours_the_defect": "most", "chemical_potentials_from_elements_at_0_K_eV": {"O": -1.1}, "in_equilibrium_with": ["O₂ gas at 1000 K and 1 bar"]}, "opposite_growth": {"chemical_potentials_from_elements_at_0_K_eV": {"O": -5.39}, "in_equilibrium_with": ["solid Sr₄Ti₃O₁₀ from the Materials Project", "solid Ti₂O from the Materials Project"], "adds_to_formation_energy_eV": 4.29}, "capture_of_a_carrier": {"charge_before": -2, "captures": "hole", "zero_phonon_line_eV": 1.81, "relaxation_energy_eV": 1.15, "mean_phonon_energy_meV": 44, "huang_rhys_factor": 25.8, "classical_barrier_to_nonradiative_capture_eV": 0.1, "emission_peak_if_radiative_eV": 0.66, "emission_width_at_300_K_eV": 0.64}}, "structure": {"cell": {"a": 5.522, "b": 7.805, "c": 5.53}, "sites": [["Sr", "4e", 0, 0.25, 0.5003], ["Ti", "4a", 0, 0, 0], ["O", "4e", 0, 0.25, 0.0228], ["O", "8g", 0.25, 0.5115, 0.25]], "relaxed_in": "r²SCAN", "starting_structure": "a calculated one from the Open Quantum Materials Database"}, "ground_state": {"method": "r²SCAN", "program": "our DFT code", "energy_above_hull_meV_per_atom": 0, "magnetic_order": "none"}, "notes_on_the_results": {"notes": ["By its imaginary polar vibration the perfect crystal would distort at 0 K, and these numbers are for the undistorted form.", "Aligned by the mean electrostatic potential, HSE06's valence-band top lies 0.70 eV below r²SCAN's, and its conduction-band bottom 0.40 eV above r²SCAN's, whose gap is 2.28 eV with the supercell's settings. Unless it is said below, a deep level stays put while those edges move, so its depth changes by that edge's shift.", "The level (0/−2) takes more than one electron at once (negative U), and there the charge −1 lies 0.31 eV higher.", "At a charge of −2, it has 2 Ti at 1.96 Å, 1 O at 2.18 Å and 2 Sr at 2.33 to 2.36 Å, and one O atom has moved 1.0 Å away from it. At a charge of 0, it has 1 O at 1.46 Å.", "From its element at 0 K, whatever else that would form, it costs 1.10 eV less.", "At a charge of −2 the defect can capture a hole from the valence-band top, which frees 1.81 eV. The atoms then move, by 2.0 amu^½ Å in mass-weighted distance, and give 1.15 eV to phonons, so the emission peaks at 0.66 eV. Of that relaxation, 0.31 eV is the correction for the cell's size, mostly for the ions' polarisation beyond it. The motion and its forces are only those within the cell. By the forces that set off that motion, the phonons' mean energy is 44 meV, and so the Huang–Rhys factor is 26. That makes the band 0.53 eV wide at half its height in the cold, and 0.64 eV at 300 K. The two states' parabolas cross 0.10 eV up, which is the classical barrier to capture without light. Any error in HSE06's gap passes into these energies. This capture is at the level (−1/−2), 1.81 eV above the valence-band top and 1.58 eV below the conduction-band bottom. That isn't among the levels above, since the state at a charge of −1 misses being stable by 0.31 eV where it comes nearest. In that state, with one unpaired electron and 91% of the atoms' spin on two O, it has 1 O at 1.91 Å and 2 Ti at 2.03 Å, and one O atom has moved 0.9 Å away from it. Stiff modes rule the phonons' mean energy, so the Huang–Rhys factor is a lower bound. The hole is taken from its band's edge, though by this method it first traps itself in this crystal, by perhaps 0.17 eV, which would lower the zero-phonon line by as much. In our tests in GaN, this method's emission peaks were 0.15 to 0.9 eV too low.", "No run was made at a positive charge, since the search stops where PBEsol shows no level of the defect's own for more holes, so such a state isn't ruled out.", "The remaining notes are on the crystal's structure and ground state.", "The crystal's relaxation began in space group Pnma with 20 atoms in the primitive cell, and ended within 0.03 Å of the higher symmetry of space group Imma."], "on_the_method": {"known_error": "This sort of defect wasn't checked systematically, but donors' levels deeper than 0.1 eV were 0.4 eV from measured ones on average, and anion vacancies' 0.6 eV; formation energies were 0.5 eV off for Schottky and Frenkel pairs, nearly all in halides, and a like calculation of neutral oxygen vacancies was 0.8 eV off."}}, "run_times": {"this_property": ["Our DFT code, r²SCAN single point, 2 runs (10 atoms): 5 s (4×4×4 k-mesh) and 11 s (300 k-points) on 4 vCPUs (Intel Xeon).", "Our DFT code, HSE06 single point with band energies (10 atoms, 4×4×4 k-mesh, bands at 4 k-points): 26 s on 16 vCPUs (Intel Xeon).", "Our DFT code, r²SCAN single point with band energies (10 atoms, 6×6×6 k-mesh, bands at 4 k-points): 8 s on 4 vCPUs (Intel Xeon).", "Our DFT code, r²SCAN DFPT Γ-point phonons, permittivity and Born charges with their ground state (10 atoms, 5×5×5 k-mesh, further k-points of its own for the field's response): 18 s on 16 vCPUs (AMD EPYC).", "pydefect, finite-size charge corrections, 15 runs: 2 to 3 s each on 4 vCPUs (AMD EPYC), summing to 35 s.", "Its runs, timed or not, include those on the perfect crystal, and any on an element, but not those behind its hull of competing phases."]}}